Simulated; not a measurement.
{"formula": "FePd6Cu3", "space_group": "P2_1/m", "property": "magnetic ground state among collinear orders", "method": {"name": "r²SCAN", "program": "dft", "known_error": "On metals of V to Ni other than oxides and halides in our tests, it told rightly whether a magnet has a net moment or is an antiferromagnet in 82 of 96, made strong magnets' net moments 14% too large on average, and gave moments to 13 of 22 that have no magnetic order. Its competing phases and elements may have used any of our builds. Put on one zero, their energies agreed within 0.13 meV per atom in nine of ten, but about one magnetic run in fifty ended in another state."}, "notes": ["The moments are spins alone, and a site's is that within a sphere whose radius is about 0.4 of its atom's shortest bond.", "A label such as Pd1 counts that element's sites, in the structure's order.", "r²SCAN puts the magnetic metals Cr, Fe and Co too low in energy beside many of their compounds, so one that has been made can seem unstable, most of all where that element is among its competing phases.", "Plain r²SCAN's moments in the antiferromagnetic metals that we tested were about right where the measured ones are large, but 1 to 2 μB too high where those are about 2 μB or less. Plain r²SCAN also gives moments, small or large, to many metals that have no magnetic order."], "caution": "Some of these results are doubtful; see the notes after them.", "structure": {"cell": {"a": 7.191, "b": 4.385, "c": 9.348, "beta": 110.64}, "sites": [["Fe", "2e", 0.0451, 0.25, 0.4111], ["Pd", "2e", 0.1494, 0.25, 0.7058], ["Pd", "2e", 0.3443, 0.25, 0.329], ["Pd", "2e", 0.5341, 0.25, 0.9199], ["Pd", "2e", 0.7488, 0.25, 0.5063], ["Pd", "2e", 0.845, 0.25, 0.8209], ["Pd", "2e", 0.9245, 0.25, 0.1246], ["Cu", "2e", 0.2356, 0.25, 0.0251], ["Cu", "2e", 0.455, 0.25, 0.6251], ["Cu", "2e", 0.6238, 0.25, 0.2149]], "relaxed_in": "r²SCAN", "starting_structure": "a calculated one from the Alexandria database"}, "values": {"magnetic_order": "antiferromagnetic", "kind_of_order_is_decided_in_this_method": true, "net_moment_μB_per_formula_unit": 0.0, "site_moments_μB": {"Fe": [3.51, -3.51], "Pd1": [0.24, -0.24], "Pd2": [0.16, -0.16], "Pd4": [0.27, -0.27], "Pd5": [0.09, -0.09], "Pd6": [0.15, -0.15]}, "list_of_orders": [{"order": "the ground state's order (spins opposed in none of the Fe–Fe pairs at 2.96 Å, none at 6.53 Å and all at 7.80 Å)", "energy_meV_per_magnetic_atom": -4.4}, {"order": "parallel spins", "energy_meV_per_magnetic_atom": 0}, {"order": "spins opposed in none of the Fe–Fe pairs at 2.96 Å, half at 6.53 Å and none at 7.80 Å", "energy_meV_per_magnetic_atom": 10.8}, {"order": "spins opposed in none of the Fe–Fe pairs at 2.96 Å, all at 6.53 Å and all at 7.80 Å", "energy_meV_per_magnetic_atom": 12.2}, {"order": "spins opposed in all of the Fe–Fe pairs at 2.96 Å, none at 6.53 Å and all at 7.80 Å", "energy_meV_per_magnetic_atom": 50}]}, "ground_state": {"method": "r²SCAN", "program": "dft", "energy_above_hull_meV_per_atom": 37}, "notes_on_the_results": {"notes": ["By their coarse meshes of k-points, the list's energies can be several meV off.", "Spins are parallel out to 7.19 Å, and opposed in all of the Fe–Fe pairs at 7.80 Å and in none at 8.42 Å. The spins form (001) layers 1.6 to 7.2 Å apart, two up and two down.", "This is the lowest state found from 12 collinear starts. The list's distances and energies, per Fe, are from rougher runs with fewer k-points, on the structure relaxed from parallel spins. With the two compared states relaxed and with the full k-points, this state lies 6.1 meV per Fe below parallel spins. The list leaves out further states, from +22 up."]}}